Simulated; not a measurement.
{"material": "amorphous SiO₂/largely crystalline HfO₂ with an oxide layer of 75% Gd and 25% Ge", "family": "dipole layers between amorphous silica and largely crystalline hafnia", "design": {"dopant": "Ge", "codopant": "Gd", "share": 75}, "added_cations_1e14_per_cm2": {"Gd": 5.44, "Ge": 1.81}, "method": "Learned potentials made this structure. NEP89 quenched the two films, and PET-MAD relaxed them, and then, with every mass set to 25 u, melted the middle of the stack at 5000 K, held it at 3200 K for 4.5 ps, cooled it to 1400 K in 9 ps and then to 100 K, and relaxed it. r²SCAN in VASP at 420 eV (PAW, Γ point, dipole correction) then relaxed it for up to 12 steps, towards 0.12 eV/Å. Atoms tagged 0 stayed where the potentials put them, and those tagged 2 moved as one body. A threshold shift is the vacuum step of a blank, which is the same stack with a layer of HfO₂, less this stack's. The learned potential is poor for open 4f shells, so it melted Y in place of Gd, and only the DFT relaxation tells the two apart. There Gd is trivalent, with its 4f electrons held in the core, so their levels are left out of the gap. Our DFT code has no PAW file of Eu, Gd or Yb with 4f in the core, so VASP calculated these cells. The undoped ones are our DFT code's.", "check_against_measurements": "This method missed its check: for six elements, differences between mean shifts were 0.32 V off, where 0.25 was allowed and predicting no change gives 0.44. That supports a large change's direction, and not its size. The other quantities are unchecked. Measured with Gd alone, in other stacks: about −0.35 V from a cap of unknown dose, though +0.11 V without the gate's silicon overlayer (Caraveo-Frescas et al., Applied Physics Letters, 2012). No measured shift was compared for Ge.", "limits": "There is no silicon channel, gate metal or fixed charge, and the layer was put at the interface by hand. The potentials have no explicit long-range electrostatics. PET-MAD's energies favour large dipoles more than r²SCAN's do, so it probably exaggerates differences between layers. The slab's free faces can set its gap. The melt's height is fixed by an assumed volume for each oxide, which the added thickness mostly repeats.", "note": "This is one small glass. Its step scatters from glass to glass by 0.6 to 1.2 V, depending on the layer, so only the mean of many is a prediction. A state's shares are of its weight inside VASP's PAW spheres, and another division would give other shares.", "zero_of_the_shifts": "The blank only adds HfO₂ to HfO₂, which should shift nothing, yet its vacuum step lies 0.26 ± 0.05 V from that of the stack with no layer, for an unknown cause. So the zero of these shifts is unsure by about that much, and those from the blank were mostly more negative than the measured ones.", "threshold_shift_of_all_cells_V": {"mean": -0.382, "standard_error": 0.074, "cells": 127, "mean_from_the_stack_with_no_layer": -0.122}, "r2SCAN": {"vacuum_step_hafnia_less_silica_eV": -0.738, "slab_gap_eV": 3.989, "highest_filled_state_shares": {"Si": 0.02, "O": 0.97, "Hf": 0.0, "Gd": 0.01, "Ge": 0.0}, "lowest_empty_state_shares": {"Si": 0.04, "O": 0.4, "Hf": 0.02, "Gd": 0.36, "Ge": 0.17}, "threshold_shift_V": -0.666, "largest_force_left_eV_per_angstrom": 0.117, "dopants": {"Gd": {"effective_coordination_number": 4.94, "oxygen_bond_angstrom": 2.264, "share_of_its_oxygens_on_Si": 0.52, "share_of_its_oxygens_on_Hf": 0.41}, "Ge": {"effective_coordination_number": 3.86, "oxygen_bond_angstrom": 1.748, "share_of_its_oxygens_on_Si": 0.43, "share_of_its_oxygens_on_Hf": 0.14}}, "Si_O_Si_bridges": 39, "oxygens_on_one_Si": 16, "O_O_bonds": 0}, "structure_from_the_learned_potentials": {"cell_angstrom": [10.5, 10.5, 29.0], "elements": "Si O Si O O Si Si O Si O O O O Si O Si O O O O Si O Si O O Si Si Si O O O O Si O O Si O O O Si O O O Si O Si O O O O O O O Si Si O O O O O O O Si Si Si O Si O O Si O O O Hf O O O Hf Hf O Hf O O O O O O O O O O Hf O O O Hf O O O Hf O O O O O Hf O O O Hf O Hf O Hf Hf O Hf O O O O O Hf Hf O Hf Hf O O O Hf O Hf Hf O O Hf O O O Hf O Hf Hf Gd O Gd O O O O Ge O Gd O O O O O Gd Gd O O Ge Gd", "tags": "000011000110111111111010000111101010110101001101010011001110000000001100122111212212122122211111112122112221221221221211122211112212211221222111111111111111111111111", "positions_angstrom": [[4.75, 7.036, 8.507], [2.42, 5.132, 5.761], [0.911, 1.338, 6.026], [9.968, 1.146, 5.257], [7.31, 0.41, 12.503], [7.342, 5.656, 9.162], [4.015, 5.354, 6.139], [6.361, 6.863, 8.717], [9.177, 10.267, 5.69], [10.286, 8.546, 9.555], [6.462, 3.242, 12.578], [8.077, 5.046, 7.86], [1.908, 4.999, 11.578], [2.459, 2.619, 8.695], [6.509, 4.572, 10.076], [9.331, 9.628, 10.249], [9.03, 5.868, 14.458], [7.814, 9.264, 10.1], [3.523, 1.619, 8.214], [2.29, 8.671, 9.136], [1.269, 6.373, 11.106], [4.184, 5.686, 7.748], [3.176, 8.42, 10.488], [8.884, 2.545, 7.972], [4.571, 6.675, 5.351], [6.017, 2.934, 6.114], [1.333, 4.062, 6.355], [5.765, 4.369, 11.514], [2.169, 7.655, 11.527], [8.02, 7.515, 12.373], [2.46, 2.83, 12.941], [9.097, 10.41, 7.33], [7.865, 6.039, 15.583], [2.568, 8.235, 5.37], [4.274, 3.822, 11.239], [8.727, 3.839, 6.998], [9.718, 9.839, 11.88], [6.054, 0.91, 9.976], [7.56, 3.459, 5.909], [8.73, 6.295, 11.587], [10.188, 4.301, 6.361], [5.762, 5.785, 12.297], [1.618, 2.688, 5.52], [0.97, 7.788, 8.723], [1.092, 6.34, 9.447], [9.0, 0.446, 12.842], [4.386, 8.223, 7.447], [7.935, 4.545, 16.259], [6.209, 0.022, 7.366], [9.714, 0.657, 9.72], [0.701, 8.116, 7.188], [10.209, 9.089, 5.17], [10.346, 6.656, 11.857], [2.688, 3.575, 11.566], [6.171, 10.5, 5.736], [0.667, 1.459, 7.626], [8.52, 6.348, 9.992], [5.285, 8.198, 13.482], [4.221, 7.223, 10.001], [5.818, 1.536, 5.274], [7.659, 10.104, 5.16], [1.819, 3.884, 7.876], [4.148, 8.184, 5.824], [5.887, 1.155, 8.475], [1.2, 8.951, 5.884], [4.926, 4.071, 5.721], [9.696, 1.158, 8.216], [5.078, 9.391, 5.234], [8.523, 4.783, 12.032], [5.35, 6.592, 13.682], [1.77, 10.483, 5.896], [5.759, 2.565, 7.684], [4.187, 4.23, 19.943], [4.358, 2.524, 23.416], [0.358, 9.527, 21.828], [6.742, 4.27, 20.128], [1.063, 7.12, 14.487], [5.531, 9.555, 19.647], [7.024, 7.774, 22.313], [4.324, 7.882, 19.851], [4.36, 6.022, 23.415], [3.215, 0.774, 23.838], [3.982, 6.056, 18.129], [5.657, 7.772, 23.785], [3.317, 7.857, 16.203], [0.36, 6.026, 21.827], [5.608, 9.526, 21.829], [8.882, 0.826, 16.799], [0.405, 4.274, 23.782], [8.134, 2.524, 22.024], [8.136, 6.024, 22.022], [2.48, 6.254, 15.4], [6.818, 7.712, 20.176], [7.364, 1.939, 14.7], [1.656, 0.775, 20.207], [5.274, 5.99, 19.708], [9.093, 5.705, 18.856], [9.675, 0.556, 19.676], [8.464, 4.274, 23.835], [0.362, 6.216, 19.573], [5.605, 2.525, 21.829], [3.216, 7.775, 23.837], [4.086, 2.506, 17.924], [1.64, 7.774, 20.17], [0.355, 2.523, 21.825], [9.61, 2.523, 23.412], [3.214, 4.274, 23.84], [3.06, 0.664, 16.044], [5.656, 4.273, 23.785], [9.612, 9.523, 23.416], [6.767, 0.828, 20.221], [9.609, 6.023, 23.412], [0.408, 0.775, 23.784], [7.752, 4.271, 18.295], [1.773, 4.274, 22.312], [2.886, 9.525, 22.025], [2.986, 0.775, 18.102], [5.608, 6.023, 21.828], [7.227, 9.552, 18.392], [9.718, 8.084, 19.288], [1.183, 4.311, 19.986], [8.466, 0.776, 23.84], [4.36, 9.524, 23.414], [7.023, 0.774, 22.314], [2.489, 4.293, 15.941], [0.525, 9.547, 19.738], [7.962, 7.599, 18.444], [6.7, 2.479, 18.158], [2.883, 2.525, 22.027], [2.887, 6.023, 22.025], [5.279, 2.539, 19.666], [5.656, 0.776, 23.787], [1.772, 0.773, 22.31], [3.036, 7.86, 18.25], [4.382, 9.542, 17.86], [8.135, 9.524, 22.031], [1.775, 7.774, 22.311], [4.29, 0.726, 19.763], [8.466, 7.771, 23.839], [0.407, 7.775, 23.783], [7.022, 4.274, 22.311], [9.144, 2.894, 18.853], [8.051, 0.992, 18.616], [0.364, 2.362, 19.688], [6.192, 9.16, 11.442], [3.916, 5.965, 14.097], [3.157, 2.488, 14.901], [6.532, 9.927, 15.633], [6.621, 6.037, 18.172], [4.76, 1.135, 13.901], [1.483, 2.247, 18.082], [6.269, 1.639, 13.311], [9.526, 1.92, 12.978], [4.488, 9.568, 15.394], [4.082, 9.554, 11.077], [8.273, 7.37, 16.415], [1.72, 9.544, 18.155], [9.051, 10.114, 14.292], [2.102, 2.779, 10.237], [8.628, 3.733, 13.8], [2.731, 4.237, 18.183], [1.451, 6.346, 17.901], [6.417, 6.17, 14.851], [7.911, 0.377, 15.49], [9.742, 7.861, 13.838]]}, "structure_after_r2SCAN": {"cell_angstrom": [10.5, 10.5, 29.0], "elements": "Si O Si O O Si Si O Si O O O O Si O Si O O O O Si O Si O O Si Si Si O O O O Si O O Si O O O Si O O O Si O Si O O O O O O O Si Si O O O O O O O Si Si Si O Si O O Si O O O Hf O O O Hf Hf O Hf O O O O O O O O O O Hf O O O Hf O O O Hf O O O O O Hf O O O Hf O Hf O Hf Hf O Hf O O O O O Hf Hf O Hf Hf O O O Hf O Hf Hf O O Hf O O O Hf O Hf Hf Gd O Gd O O O O Ge O Gd O O O O O Gd Gd O O Ge Gd", "tags": "000011000110111111111010000111101010110101001101010011001110000000001100122111212212122122211111112122112221221221221211122211112212211221222111111111111111111111111", "positions_angstrom": [[4.75, 7.036, 8.507], [2.42, 5.132, 5.761], [0.911, 1.338, 6.026], [9.968, 1.146, 5.257], [7.38, 0.477, 12.455], [7.35, 5.667, 9.162], [4.015, 5.354, 6.139], [6.361, 6.863, 8.717], [9.177, 10.267, 5.69], [10.291, 8.545, 9.549], [6.467, 3.306, 12.566], [8.077, 5.046, 7.86], [1.853, 4.97, 11.582], [2.464, 2.611, 8.688], [6.5, 4.596, 10.071], [9.333, 9.629, 10.222], [9.127, 5.964, 14.388], [7.814, 9.292, 10.055], [3.512, 1.606, 8.174], [2.288, 8.675, 9.128], [1.263, 6.361, 11.096], [4.184, 5.686, 7.748], [3.164, 8.433, 10.489], [8.884, 2.545, 7.972], [4.571, 6.675, 5.351], [6.017, 2.934, 6.114], [1.333, 4.062, 6.355], [5.771, 4.428, 11.519], [2.173, 7.636, 11.515], [8.044, 7.597, 12.352], [2.477, 2.829, 12.951], [9.097, 10.41, 7.33], [7.989, 6.138, 15.542], [2.568, 8.235, 5.37], [4.265, 3.899, 11.26], [8.727, 3.839, 6.998], [9.744, 9.85, 11.841], [6.027, 0.907, 9.981], [7.56, 3.459, 5.909], [8.722, 6.353, 11.587], [10.188, 4.301, 6.361], [5.776, 5.849, 12.294], [1.618, 2.688, 5.52], [0.97, 7.788, 8.723], [1.096, 6.335, 9.436], [9.065, 0.516, 12.761], [4.386, 8.223, 7.447], [8.094, 4.648, 16.227], [6.209, 0.022, 7.366], [9.725, 0.663, 9.716], [0.701, 8.116, 7.188], [10.209, 9.089, 5.17], [10.348, 6.671, 11.839], [2.693, 3.579, 11.572], [6.171, 10.5, 5.736], [0.667, 1.459, 7.626], [8.52, 6.376, 9.987], [5.336, 8.251, 13.477], [4.227, 7.255, 9.996], [5.818, 1.536, 5.274], [7.659, 10.104, 5.16], [1.819, 3.884, 7.876], [4.148, 8.184, 5.824], [5.887, 1.155, 8.475], [1.2, 8.951, 5.884], [4.926, 4.071, 5.721], [9.696, 1.158, 8.216], [5.078, 9.391, 5.234], [8.475, 4.844, 12.023], [5.412, 6.647, 13.696], [1.77, 10.483, 5.896], [5.759, 2.565, 7.684], [4.491, 4.324, 19.915], [4.647, 2.621, 23.354], [0.646, 9.625, 21.766], [7.032, 4.367, 20.083], [1.175, 7.18, 14.486], [5.803, 9.648, 19.603], [7.313, 7.871, 22.251], [4.608, 7.984, 19.839], [4.649, 6.12, 23.353], [3.504, 0.872, 23.776], [4.238, 6.175, 18.122], [5.946, 7.869, 23.724], [3.44, 7.951, 16.218], [0.649, 6.123, 21.766], [5.897, 9.624, 21.767], [9.066, 0.942, 16.727], [0.694, 4.371, 23.72], [8.423, 2.621, 21.962], [8.425, 6.121, 21.96], [2.554, 6.351, 15.479], [7.102, 7.811, 20.127], [7.45, 2.016, 14.66], [1.919, 0.866, 20.155], [5.546, 6.094, 19.674], [9.354, 5.807, 18.787], [9.948, 0.65, 19.586], [8.753, 4.371, 23.774], [0.61, 6.318, 19.516], [5.894, 2.622, 21.767], [3.505, 7.872, 23.775], [4.338, 2.568, 17.921], [1.905, 7.862, 20.116], [0.644, 2.62, 21.763], [9.898, 2.62, 23.35], [3.502, 4.372, 23.778], [3.216, 0.747, 16.076], [5.944, 4.37, 23.723], [9.901, 9.62, 23.354], [7.047, 0.931, 20.168], [9.898, 6.12, 23.351], [0.697, 0.872, 23.723], [8.014, 4.37, 18.259], [2.062, 4.371, 22.25], [3.175, 9.622, 21.964], [3.22, 0.861, 18.126], [5.897, 6.121, 21.766], [7.496, 9.648, 18.358], [9.99, 8.173, 19.214], [1.419, 4.409, 19.938], [8.755, 0.873, 23.778], [4.649, 9.621, 23.352], [7.312, 0.871, 22.252], [2.59, 4.378, 15.947], [0.766, 9.638, 19.7], [8.22, 7.692, 18.399], [6.956, 2.583, 18.117], [3.172, 2.622, 21.965], [3.176, 6.12, 21.964], [5.555, 2.624, 19.627], [5.945, 0.873, 23.725], [2.061, 0.87, 22.248], [3.285, 7.964, 18.261], [4.608, 9.625, 17.859], [8.424, 9.622, 21.97], [2.064, 7.871, 22.249], [4.571, 0.811, 19.752], [8.755, 7.868, 23.777], [0.696, 7.872, 23.722], [7.311, 4.371, 22.249], [9.396, 2.986, 18.796], [8.308, 1.106, 18.568], [0.605, 2.453, 19.643], [6.178, 9.213, 11.433], [4.004, 6.018, 14.183], [3.274, 2.568, 14.92], [6.694, 9.982, 15.613], [6.878, 6.136, 18.15], [4.847, 1.151, 13.852], [1.72, 2.322, 18.056], [6.345, 1.702, 13.274], [9.598, 1.993, 12.822], [4.615, 9.64, 15.364], [4.036, 9.589, 11.08], [8.443, 7.467, 16.366], [1.967, 9.634, 18.146], [9.162, 10.244, 14.235], [2.143, 2.775, 10.236], [8.748, 3.795, 13.79], [2.981, 4.321, 18.177], [1.687, 6.446, 17.843], [6.53, 6.258, 14.836], [8.041, 0.475, 15.459], [9.85, 7.977, 13.808]]}, "run_times": ["melt and quench of 2 cells with the learned potential PET-MAD, 64 runs (165 atoms): 3,140 to 6,475 s each on 4 vCPUs (AMD EPYC, Intel Xeon).", "r²SCAN relaxation in VASP, 128 runs (165 atoms): 1,196 to 7,557 s each on 16 vCPUs (AMD EPYC, Intel Xeon).", "HSE06 single point in VASP, 4 runs (165 atoms): 1,632 to 2,377 s each on 16 vCPUs (AMD EPYC)."]}